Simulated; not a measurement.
{"material": "amorphous Ti₀.₈Si₀.₂O₂ on 4H-SiC", "family": "amorphous insulators on GaN and silicon carbide", "design": {"channel": "4H-SiC", "host": "Ti", "guest": "Si", "share": 0.2, "nitrogen": 0}, "what": "one cell of amorphous Ti₀.₈Si₀.₂O₂", "formula": "Ti28O70Si7", "method": "Quenched from the melt with the learned potential PET-MAD, which also gave the vibrations, and relaxed with its cell in r²SCAN (our DFT code). The gap with vibrations is from one snapshot, so its difference from the gap at rest is noisy. A gap is at Γ. It passes over one filled level for every 20 anions, and up to as many empty ones that are spread over fewer than ten atoms. The number of empty levels that are passed over is 1 in r²SCAN, 1 in HSE06, and in dielectric-dependent PBE0 1 at rest and 2 in the snapshot. So those four gaps may not all end on the same level. With 1 empty level passed over in each, and the same filled ones, the gaps would be 3.80, 5.03, 6.12 and 5.68 eV. Our DFT code is version 0.2.0, and VASP is version 6.6.1, in our patched build r10. PET-MAD gives forces in two ways, as the gradient of its energy and by a quicker direct prediction, which needn't agree with it. This cell was quenched with the gradient, and the glasses in the method's own check against measurements with the direct forces. The optical permittivity is from r²SCAN in VASP.", "check_against_measurements": {"summary": "Barriers for holes were compared with 18 photoemission values from three groups, mostly of simple oxides on GaN. A change of insulator within one group's values was 0.63 eV off, against 1.03 eV for predicting no change, but among the metal oxides alone it was hardly better than predicting no change. Barriers for electrons failed the same check (1.6 eV off, no better than no change), and oxynitrides, the interface's own dipole and the other properties are unchecked.", "properties": {"barrier for holes": {"bar": "missed, with an error in a change of 0.63 eV, where 0.5 was allowed and predicting no change gives 1.03", "least_change_taken_as_resolved": "0.65 eV"}}, "failed": {"barrier for electrons": "an error in a change of 1.63 eV, against a bar of 0.50 and 1.60 for predicting no change"}}, "known_limit": "Against 12 measured cases on GaN and SiC, ten of this method's conduction edges were within about 0.8 eV, as often high as low. MgO's was about 3 eV too low, and that of an oxide of Al and Ti 1.5 eV too high. So a change in the barrier for electrons between insulators was no better than predicting none.", "caveats": ["By our own rule, a cell is partly crystallised if its cations' strongest Bragg peak is over half a perfect crystal's. Glassy ones have 0.15 to 0.4 of it, and some lie between.", "The hybrid's gaps of these glasses can miss those of real films by about 2 eV either way. Silica's is 9.9 eV against a measured 8.9 (Afanas'ev and Stesmans, 2000), and MgO's barriers on GaN are 2.3 eV for holes and 0.1 for electrons, against a measured 1.2 and 2.8 (Supardan and colleagues, 2019)."], "quench_ps": 14.4, "partly_crystallised": false, "density_g_cm3": 2.696, "optical_permittivity_zz": 3.543, "gap_ev": {"r2scan": 3.795, "hse06": 5.032, "dielectric_dependent_pbe0": 6.124, "dielectric_dependent_pbe0_with_vibrations": 5.697}, "cations": {"Si": {"anions_around": 4.0, "median_bond_angstrom": 1.627}, "Ti": {"anions_around": 4.821, "median_bond_angstrom": 1.846}}, "largest_force_left_ev_angstrom": 0.042, "structure_from_learned_potential": {"lattice_angstrom": [[11.812, 0.0, 0.0], [0.0, 11.812, 0.0], [0.0, 0.0, 11.812]], "sites_fractional": [["O", 0.8716, 0.702, 0.9977], ["O", 0.0594, 0.0154, 0.7418], ["O", 0.1529, 0.8513, 0.8729], ["O", 0.2442, 0.4178, 0.2246], ["O", 0.3941, 0.19, 0.6545], ["O", 0.2763, 0.0163, 0.7693], ["O", 0.971, 0.2999, 0.5457], ["Ti", 0.1083, 0.6524, 0.3786], ["Ti", 0.8427, 0.1282, 0.2739], ["O", 0.6589, 0.6266, 0.9177], ["Ti", 0.8583, 0.2049, 0.5782], ["O", 0.8654, 0.1229, 0.43], ["O", 0.3567, 0.5206, 0.6503], ["Ti", 0.1829, 0.2794, 0.2384], ["Ti", 0.5409, 0.4616, 0.4241], ["O", 0.7605, 0.4133, 0.7253], ["Ti", 0.4664, 0.8301, 0.1408], ["O", 0.1655, 0.4337, 0.994], ["O", 0.214, 0.7892, 0.3942], ["O", 0.6316, 0.0607, 0.0177], ["Ti", 0.5221, 0.6006, 0.975], ["Ti", 0.1404, 0.9978, 0.8834], ["Ti", 0.8258, 0.3324, 0.845], ["O", 0.3798, 0.952, 0.1096], ["O", 0.8134, 0.9445, 0.0692], ["O", 0.5343, 0.5026, 0.0897], ["Ti", 0.2523, 0.0269, 0.1497], ["O", 0.2641, 0.1788, 0.1553], ["O", 0.1567, 0.8411, 0.6527], ["O", 0.8452, 0.6938, 0.2466], ["Si", 0.2343, 0.532, 0.5806], ["O", 0.9627, 0.0709, 0.1967], ["O", 0.5305, 0.6512, 0.6735], ["O", 0.1987, 0.1732, 0.8927], ["Ti", 0.9464, 0.6927, 0.1335], ["O", 0.0679, 0.9569, 0.4634], ["Si", 0.788, 0.8334, 0.6838], ["O", 0.2075, 0.9832, 0.2877], ["O", 0.9788, 0.7015, 0.4326], ["Si", 0.6916, 0.9849, 0.1159], ["O", 0.6559, 0.4599, 0.5255], ["O", 0.8371, 0.271, 0.231], ["O", 0.816, 0.7147, 0.7463], ["Ti", 0.0363, 0.5055, 0.9234], ["Ti", 0.8052, 0.6365, 0.8789], ["Ti", 0.3734, 0.7157, 0.4068], ["Si", 0.1926, 0.9253, 0.4095], ["O", 0.0847, 0.6322, 0.8673], ["O", 0.7117, 0.0651, 0.2259], ["O", 0.4862, 0.6068, 0.4326], ["Ti", 0.5865, 0.1994, 0.9758], ["O", 0.9796, 0.5237, 0.0944], ["Ti", 0.9652, 0.9709, 0.0799], ["Ti", 0.3399, 0.1656, 0.7988], ["O", 0.6952, 0.2707, 0.8936], ["O", 0.8138, 0.934, 0.7754], ["O", 0.0062, 0.8327, 0.1272], ["O", 0.7469, 0.4404, 0.1206], ["O", 0.8764, 0.4971, 0.8821], ["O", 0.7139, 0.2543, 0.5817], ["O", 0.2552, 0.5966, 0.4589], ["O", 0.1478, 0.6059, 0.6525], ["Ti", 0.1093, 0.4923, 0.2028], ["Si", 0.4171, 0.6122, 0.7377], ["O", 0.1015, 0.6559, 0.2189], ["O", 0.1421, 0.9993, 0.0485], ["O", 0.1603, 0.2355, 0.3823], ["O", 0.2144, 0.3955, 0.5693], ["O", 0.8475, 0.9051, 0.3607], ["O", 0.8662, 0.8447, 0.5687], ["Si", 0.6679, 0.3749, 0.6331], ["Ti", 0.1235, 0.2728, 0.5263], ["O", 0.3245, 0.7103, 0.7613], ["O", 0.9016, 0.3087, 0.9901], ["O", 0.6109, 0.8797, 0.1505], ["O", 0.5784, 0.2875, 0.1002], ["O", 0.8915, 0.0563, 0.6169], ["O", 0.0778, 0.5006, 0.3538], ["Ti", 0.9164, 0.9698, 0.4837], ["O", 0.4385, 0.3677, 0.4867], ["O", 0.9757, 0.0315, 0.9283], ["Ti", 0.9142, 0.0501, 0.7825], ["O", 0.4112, 0.7581, 0.2659], ["Ti", 0.5803, 0.7366, 0.5527], ["O", 0.6576, 0.8386, 0.6393], ["O", 0.1567, 0.1535, 0.6067], ["O", 0.8771, 0.2083, 0.7585], ["O", 0.0612, 0.3864, 0.8149], ["O", 0.4559, 0.1712, 0.8961], ["Ti", 0.4013, 0.3412, 0.6374], ["Ti", 0.8343, 0.7531, 0.3914], ["Ti", 0.1834, 0.3294, 0.8812], ["Ti", 0.1931, 0.9935, 0.6369], ["O", 0.309, 0.3299, 0.7869], ["Si", 0.6158, 0.4106, 0.1517], ["O", 0.0461, 0.3404, 0.1889], ["O", 0.2753, 0.9764, 0.5057], ["O", 0.5428, 0.364, 0.6911], ["O", 0.4417, 0.5481, 0.8554], ["O", 0.7012, 0.7101, 0.4543], ["Ti", 0.1717, 0.7306, 0.7581], ["O", 0.5895, 0.4168, 0.2859], ["Ti", 0.888, 0.3726, 0.1235], ["O", 0.4599, 0.7309, 0.0261], ["O", 0.4521, 0.8074, 0.4987]]}, "structure_after_r2scan": {"lattice_angstrom": [[11.627, -0.097, 0.179], [-0.097, 11.901, 0.051], [0.179, 0.051, 11.828]], "sites_fractional": [["O", 0.8759, 0.7043, 0.0042], ["O", 0.0587, 0.0097, 0.7358], ["O", 0.1467, 0.8468, 0.87], ["O", 0.245, 0.4241, 0.2174], ["O", 0.4042, 0.1914, 0.654], ["O", 0.2782, 0.0157, 0.765], ["O", 0.9746, 0.2946, 0.5392], ["Ti", 0.1099, 0.655, 0.3822], ["Ti", 0.8394, 0.1322, 0.2742], ["O", 0.6548, 0.635, 0.9258], ["Ti", 0.8579, 0.2014, 0.5773], ["O", 0.8648, 0.1189, 0.4289], ["O", 0.3551, 0.5183, 0.6533], ["Ti", 0.1862, 0.2825, 0.2307], ["Ti", 0.5476, 0.4641, 0.4239], ["O", 0.7747, 0.4105, 0.7164], ["Ti", 0.461, 0.8322, 0.1384], ["O", 0.1611, 0.419, 0.9778], ["O", 0.2149, 0.7906, 0.3958], ["O", 0.6356, 0.0693, 0.0182], ["Ti", 0.5134, 0.602, 0.9799], ["Ti", 0.1388, 0.993, 0.8779], ["Ti", 0.8391, 0.3376, 0.8385], ["O", 0.38, 0.9563, 0.1058], ["O", 0.8132, 0.9463, 0.0673], ["O", 0.5273, 0.5055, 0.0953], ["Ti", 0.2506, 0.029, 0.1448], ["O", 0.2627, 0.1806, 0.145], ["O", 0.1677, 0.8388, 0.6501], ["O", 0.8467, 0.6878, 0.252], ["Si", 0.2331, 0.5306, 0.5839], ["O", 0.9605, 0.0786, 0.1911], ["O", 0.535, 0.6421, 0.6767], ["O", 0.1919, 0.1681, 0.8854], ["Ti", 0.9513, 0.6953, 0.138], ["O", 0.07, 0.956, 0.4688], ["Si", 0.7865, 0.8333, 0.6905], ["O", 0.2019, 0.9818, 0.2831], ["O", 0.9797, 0.7011, 0.4411], ["Si", 0.6905, 0.9895, 0.1145], ["O", 0.6659, 0.4598, 0.5209], ["O", 0.8297, 0.2746, 0.234], ["O", 0.8178, 0.7166, 0.7531], ["Ti", 0.0317, 0.5015, 0.9267], ["Ti", 0.8049, 0.6415, 0.888], ["Ti", 0.3772, 0.7146, 0.4109], ["Si", 0.1944, 0.9258, 0.4069], ["O", 0.086, 0.6269, 0.8722], ["O", 0.7095, 0.0636, 0.2275], ["O", 0.4882, 0.6061, 0.4327], ["Ti", 0.588, 0.2046, 0.972], ["O", 0.9838, 0.5238, 0.097], ["Ti", 0.9662, 0.9734, 0.0807], ["Ti", 0.3411, 0.1647, 0.796], ["O", 0.7029, 0.2765, 0.8917], ["O", 0.8099, 0.9332, 0.781], ["O", 0.0045, 0.8377, 0.1379], ["O", 0.7446, 0.4431, 0.1164], ["O", 0.8693, 0.5012, 0.888], ["O", 0.7126, 0.253, 0.5805], ["O", 0.2553, 0.5979, 0.4626], ["O", 0.1456, 0.6037, 0.6571], ["Ti", 0.1066, 0.4939, 0.2119], ["Si", 0.4165, 0.6063, 0.7418], ["O", 0.1041, 0.657, 0.2227], ["O", 0.1436, 0.996, 0.043], ["O", 0.1697, 0.2371, 0.3754], ["O", 0.2111, 0.3963, 0.5684], ["O", 0.8501, 0.8997, 0.3625], ["O", 0.8662, 0.8452, 0.5737], ["Si", 0.6753, 0.3762, 0.6299], ["Ti", 0.1291, 0.2704, 0.5207], ["O", 0.3268, 0.7069, 0.7634], ["O", 0.9069, 0.3136, 0.992], ["O", 0.6075, 0.882, 0.1446], ["O", 0.5723, 0.2916, 0.0956], ["O", 0.8859, 0.0539, 0.617], ["O", 0.0762, 0.5025, 0.3613], ["Ti", 0.9146, 0.9686, 0.4844], ["O", 0.4426, 0.3698, 0.4881], ["O", 0.9762, 0.0306, 0.9256], ["Ti", 0.9131, 0.0494, 0.7812], ["O", 0.4144, 0.7627, 0.2698], ["Ti", 0.5801, 0.7367, 0.5606], ["O", 0.6548, 0.8371, 0.6484], ["O", 0.1633, 0.1541, 0.6036], ["O", 0.8799, 0.205, 0.7551], ["O", 0.0364, 0.3802, 0.8113], ["O", 0.4556, 0.1738, 0.8936], ["Ti", 0.4071, 0.3421, 0.6388], ["Ti", 0.8367, 0.7502, 0.3948], ["Ti", 0.1662, 0.3198, 0.8654], ["Ti", 0.197, 0.9922, 0.6319], ["O", 0.3023, 0.3259, 0.7788], ["Si", 0.6109, 0.4122, 0.1493], ["O", 0.0452, 0.3422, 0.194], ["O", 0.2805, 0.9799, 0.4971], ["O", 0.5483, 0.3712, 0.6931], ["O", 0.4375, 0.5438, 0.8603], ["O", 0.7009, 0.708, 0.4608], ["Ti", 0.1729, 0.729, 0.7574], ["O", 0.589, 0.4141, 0.2849], ["Ti", 0.8857, 0.3752, 0.1242], ["O", 0.448, 0.7304, 0.0278], ["O", 0.45, 0.8031, 0.5075]]}, "run_times": ["r²SCAN and HSE06 on the channel's crystal in our DFT code (8 atoms): 8 s on 16 vCPUs (Intel Xeon).", "melt and quench of the insulator on the channel with PET-MAD, 10 runs (285 atoms): 580 to 1,775 s each on 16 vCPUs (AMD EPYC, Intel Xeon).", "r²SCAN relaxation of the stack in our DFT code, 10 runs (381 atoms): 153 to 373 s each on 16 vCPUs (AMD EPYC, Intel Xeon).", "melt, quench and vibrations of the glass with PET-MAD, on its energy's gradient, 6 runs (105 atoms): 3,309 to 5,382 s each on 4 vCPUs (AMD EPYC, Intel Xeon).", "r²SCAN relaxation of the glass in our DFT code, 6 runs (105 atoms): 160 to 700 s each on 16 vCPUs (AMD EPYC).", "levels of the glass in our DFT code, once with HSE06 and twice with dielectric-dependent PBE0, 6 runs (105 atoms): 289 to 649 s each on 16 vCPUs (AMD EPYC, Intel Xeon)."]}